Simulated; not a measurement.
{"defect": "interstitial H", "place": "4.2 Å into the GaAs from interface 1, the (001) interface of GaAs under In₀.₅Ga₀.₅P", "stack": "In₀.₅Ga₀.₅P on GaAs(001)", "series": ["interstitial H in a stack of In₀.₅Ga₀.₅P on GaAs(001), by its depth at interface 1, the (001) interface of GaAs under In₀.₅Ga₀.₅P"], "model": "The clean cell has 192 atoms and is 11.3 × 11.3 Å in the plane. It repeats 18 Å of GaAs and 16 Å of In₀.₅Ga₀.₅P, with no vacuum. The cell is a coherent (001) superlattice of 18 Å of GaAs and 16 Å of In₀.₅Ga₀.₅P, with GaAs's r²SCAN lattice constant in the plane (a = 5.668 Å). The In₀.₅Ga₀.₅P is compressed by 0.2%. An alloy is ordered, so that each site's four neighbours have their sublattice's mean composition, and its band edges differ somewhat from a random one's. Both interfaces have Ga–P bonds. It was built from the ideal lattices, and r²SCAN relaxed its atoms and its period.", "method": "Plane-wave PAW DFT in our DFT code, with waves that fade out about a cutoff of 510 eV and end at 561, the one k-point (¼, ¼, ¼) and 0.01 eV of Gaussian smearing. The meta-GGA r²SCAN and the screened hybrid HSE06 each relaxed all the atoms, at a fixed lattice. The learned potential PET-MAD, which knows no charge, relaxed 78 starts near this site and proposed 32 forms. Rough neutral single points, and then the relaxed states' orbitals, suggested which charges could be stable with the Fermi level between about -0.2 and 1.5 eV on HSE06's scale below. No charge past ±4 was tried, nor past ±2 in a cell that differs from the clean one only by an O atom or an added H. r²SCAN relaxed the likeliest forms, and some that were built by rule, with the charge +1, 0 or −1. In each charge that it held, it also relaxed any new form among the lowest two that another learned potential found from those forms and 32 or more distortions. That search had two rounds, whose starts and forms are counted together, repeats included. The second had more and other distortions, and handed up to twice as many forms to r²SCAN. HSE06 relaxed the lowest of them and further starts, with the charge +1, 0 or −1. Each charge's lowest state was then solved again, in every functional, with a free spin and a search for lower electronic states. A charge counts only if it stays at the defect. Its periodic images are removed by this study's own solution of Komsa and Pasquarello's model, with a Gaussian charge and a fitted dipole between layers of calculated permittivity, lined up at the far atoms. As a check, HSE06 relaxed each state again in a cell of twice the area, without that search. A layer's band edges are calculated apart, in the same functional on a k-mesh, and lined up by the potential at its inner atoms. They are the bulk material's, and lack a thin layer's confinement, though a monolayer's are those of the lone sheet. A crystal's have r²SCAN's shift from spin–orbit coupling, which nothing else has, and a glass's lie in the tails of its bands. No energy has vibrations or temperature.", "known_errors": "Against 10 measured levels of dangling bonds at Si and SiC under SiO₂, HSE06 was 0.58 eV off on average (28% of the gap). That failed our check, as it did no better between like cases than predicting no change. On Si its +1/0 levels were on average 0.31 eV too low (28%), and its 0/−1 levels 0.13 eV too high (12%). On SiC those of a C adatom over a second-layer C, which may not be the measured centre, were 2.01 eV too high (62%). Against 46 measured levels of main-group defects in bulk crystals, placed in the middle of such stacks' channels, HSE06 gave a value for 43, and was 0.13 eV off on average (7% of the gap). That missed our marks, but beat predicting no change between like cases. Against 24 measured levels of transition metals placed likewise, HSE06 was 0.18 eV off on average (13% of the gap). That passed our check. Against 7 measured valence offsets of heterojunctions, HSE06 was 0.12 eV off on average (23% of their size). That missed our marks, but beat predicting no change between like cases. HSE06's isotropic hyperfine couplings were a median of 22% from 9 measured ones. That missed our marks, but beat predicting no change between like cases. A 4×4 k-mesh moved r²SCAN's formation energies of seven defects by up to 0.03 eV (about 1%) in a stack on Si that is 12 Å wide, and a Si vacancy's by 0.18 eV (about 5%) in one of 11 Å. The search for forms had one round unless the method says two, and it can miss a lower one, above all in a glass. After one round, a harder search put some charge over 0.1 eV lower in r²SCAN in 18 of 70 random defects, by 0.55 eV on average (19% of those formation energies) and up to 1.3. After two, a third round did so in 8 of 50 others, by 0.47 eV on average (23% of those formation energies) and up to 1.0. A state with fewer than two unpaired electrons had our DFT code's light search for lower electronic states, and its standard one lowered none of 180 such states. In 139 defects, VASP's r²SCAN levels on the same structures differed by 0.02 eV on average (0.8% of the first layer's HSE06 gap).", "notes": ["In charge −1 it lies 2.1 Å into the GaAs from interface 1, the (001) interface of GaAs under In₀.₅Ga₀.₅P."], "conventions": "Edges, levels and orbitals count from each functional's own valence edge of GaAs, where that layer comes nearest to the defect. A formation energy has the Fermi level there, and exchanges atoms with H₂ molecules. Atoms keep their numbers in the clean stack. The near atoms' places count from the defect's centre, with z across the layers. Each is at its periodic image nearest that, so a bond may cross the cell's edge. An IAO charge is an atom's charge in our DFT code's intrinsic atomic orbitals. A distortion includes any shift of whole layers against each other, which so small a cell can exaggerate.", "band_edges_eV": {"HSE06": {"GaAs": {"valence": 0.0, "conduction": 1.25}, "In₀.₅Ga₀.₅P": {"valence": -0.35, "conduction": 1.4}}, "HISS": {"GaAs": {"valence": 0.0, "conduction": 1.62}, "In₀.₅Ga₀.₅P": {"valence": -0.38, "conduction": 1.76}}, "TASK": {"GaAs": {"valence": 0.0, "conduction": 1.56}, "In₀.₅Ga₀.₅P": {"valence": -0.33, "conduction": 1.79}}, "r²SCAN": {"GaAs": {"valence": 0.0, "conduction": 0.85}, "In₀.₅Ga₀.₅P": {"valence": -0.31, "conduction": 1.05}}, "G₀W₀ from HSE06, in the bulk crystal, on HSE06's scale, with no like correction to the defect's levels": {"known_error": "G₀W₀'s edges aren't shown to be better than the hybrids'. It has no vertex terms or vibrations, its gap of Si is 1.41 eV, or 26% over the 1.12 measured at room temperature, and a start from r²SCAN made seven crystals' gaps 6 to 15% narrower.", "GaAs": {"valence": -0.58, "conduction": 0.91}, "In₀.₅Ga₀.₅P": {"valence": -0.95, "conduction": 1.04}}}, "lowest held charges as the Fermi level rises through the gap of GaAs": {"HSE06": ["+1", "−1"], "HISS": ["+1", "−1"], "TASK": ["+1", "−1"], "r²SCAN": ["+1", "−1"]}, "charge_transition_levels": [{"charges": "+1/0", "eV": {"HSE06": 1.22, "HISS": 1.41, "TASK": 1.19, "r²SCAN": 0.93}, "against GaAs": {"in the gap": ["HSE06", "HISS", "TASK"], "over the conduction edge": ["r²SCAN"]}, "in_HSE06": {"both_charges_can_be_the_lowest": false, "mass_weighted_distortion_angstrom_root_u": 2.8, "from the edges of GaAs, eV": {"over_valence": 1.22, "under_conduction": 0.03}, "from the edges of In₀.₅Ga₀.₅P, eV": {"over_valence": 1.57, "under_conduction": 0.19}, "at the fixed atoms of charge +1": {"vertical_level_eV": 1.46, "relaxation_energy_eV": 0.24}, "at the fixed atoms of charge 0": {"vertical_level_eV": 0.86, "relaxation_energy_eV": 0.36}, "eV in a cell of twice the area": 1.27}}, {"charges": "+1/−1", "eV": {"HSE06": 0.81, "HISS": 1.03, "TASK": 0.77, "r²SCAN": 0.6}, "against GaAs": {"in the gap": ["HSE06", "HISS", "TASK", "r²SCAN"]}, "in_HSE06": {"both_charges_can_be_the_lowest": true, "mass_weighted_distortion_angstrom_root_u": 10.3, "note": "The two charges differ in their bonds, so the distortion and any relaxation energy include that rebonding, which may have a barrier.", "from the edges of GaAs, eV": {"over_valence": 0.81, "under_conduction": 0.44}, "from the edges of In₀.₅Ga₀.₅P, eV": {"over_valence": 1.17, "under_conduction": 0.59}, "eV in a cell of twice the area": 0.8}}, {"charges": "0/−1", "eV": {"HSE06": 0.41, "HISS": 0.65, "TASK": 0.36, "r²SCAN": 0.26}, "against GaAs": {"in the gap": ["HSE06", "HISS", "TASK", "r²SCAN"]}, "in_HSE06": {"both_charges_can_be_the_lowest": false, "mass_weighted_distortion_angstrom_root_u": 9.9, "note": "The two charges differ in their bonds, so the distortion and any relaxation energy include that rebonding, which may have a barrier.", "from the edges of GaAs, eV": {"over_valence": 0.41, "under_conduction": 0.84}, "from the edges of In₀.₅Ga₀.₅P, eV": {"over_valence": 0.76, "under_conduction": 1.0}, "eV in a cell of twice the area": 0.34}}], "U = E(q+1) + E(q−1) − 2E(q), in eV, by q": {"0": {"HSE06": -0.81, "HISS": -0.75, "TASK": -0.83, "r²SCAN": -0.67}}, "charge_states": [{"charge": "+1", "formation_energy_eV": {"HSE06": 0.8, "HISS": 0.64, "r²SCAN": 0.98}, "in_HSE06": {"net_spin_moment_mu_B": 0, "atoms": [{"atom": "H193", "bonds_angstrom": {"As77": 1.528, "Ga86": 1.888}, "bond_angles_degrees": [179.2], "iao_charge": -0.05}, {"atom": "As77", "bonds_angstrom": {"H193": 1.528, "Ga83": 2.465, "Ga68": 2.469, "Ga69": 2.47}, "bond_angles_degrees": [101.3, 102.1, 102.4, 115.5, 115.7, 116.3], "iao_charge": 0.11, "iao_charge_in_the_clean_stack": -0.08}, {"atom": "Ga86", "bonds_angstrom": {"H193": 1.888, "As89": 2.41, "As94": 2.411, "As74": 2.414}, "bond_angles_degrees": [95.3, 97.7, 97.9, 117.5, 117.7, 120.4], "iao_charge": 0.21, "iao_charge_in_the_clean_stack": 0.09}], "new_bonds_angstrom": {"As77–H193": 1.53, "Ga86–H193": 1.89}, "broken_bonds_angstrom": {"As77–Ga86": 3.42}, "largest_move_of_a_host_atom_angstrom": {"within 5 Å": 0.56, "beyond": 0.08}, "included_correction_for_periodic_images_eV": 0.04, "near_atoms_angstrom": {"H193": [0.01, -0.01, 0.0], "As77": [0.88, -0.89, -0.9], "Ga86": [-1.07, 1.05, 1.12], "Ga83": [2.15, -2.17, 0.78], "Ga68": [2.17, 0.78, -2.17], "Ga69": [-0.8, -2.18, -2.17], "As74": [-2.21, 2.19, -0.68], "As94": [0.7, 2.24, 2.24], "As89": [-2.25, -0.73, 2.24], "As76": [3.51, 2.15, -0.65], "As91": [3.48, -0.69, 2.19], "As93": [0.66, -3.49, 2.19], "As62": [0.66, 2.16, -3.51], "As57": [-2.18, -0.68, -3.51], "As73": [-2.17, -3.53, -0.65], "Ga70": [-0.73, 3.59, -2.08], "Ga84": [2.08, 3.6, 0.72]}}, "change of HSE06's formation energy in a cell of twice the area, eV": 0.02, "higher_forms_without_the_electronic_search": {"r²SCAN": [{"eV_higher": 0.04, "net_spin_moment_mu_B": 0, "new_bonds_angstrom": {"Ga86–H193": 1.85, "As89–H193": 1.54}, "broken_bonds_angstrom": {"Ga86–As89": 3.38}}, {"eV_higher": 0.09, "net_spin_moment_mu_B": 0, "new_bonds_angstrom": {"Ga81–H193": 1.83, "As89–H193": 1.54}, "broken_bonds_angstrom": {"Ga81–As89": 3.36}}, {"eV_higher": 0.49, "net_spin_moment_mu_B": 0, "new_bonds_angstrom": {"As89–H193": 1.51}, "broken_bonds_angstrom": {"As89–Ga98": 3.04}}]}}, {"charge": "0", "formation_energy_eV": {"HSE06": 2.02, "HISS": 2.05, "r²SCAN": 1.91}, "in_HSE06": {"net_spin_moment_mu_B": 1, "atoms": [{"atom": "H193", "bonds_angstrom": {"Ga86": 1.675, "As77": 1.704}, "bond_angles_degrees": [178.4], "iao_charge": -0.07}, {"atom": "As77", "bonds_angstrom": {"H193": 1.704, "Ga83": 2.413, "Ga68": 2.424, "Ga69": 2.425}, "bond_angles_degrees": [98.6, 98.7, 99.3, 117.4, 117.5, 118.1], "iao_charge": -0.02, "iao_charge_in_the_clean_stack": -0.08}, {"atom": "Ga86", "bonds_angstrom": {"H193": 1.675, "As74": 2.429, "As94": 2.434, "As89": 2.435}, "bond_angles_degrees": [100.8, 103.5, 103.7, 114.6, 114.7, 116.7], "iao_charge": 0.06, "iao_charge_in_the_clean_stack": 0.09}], "new_bonds_angstrom": {"As77–H193": 1.7, "Ga86–H193": 1.67}, "broken_bonds_angstrom": {"As77–Ga86": 3.38}, "largest_move_of_a_host_atom_angstrom": {"within 5 Å": 0.56, "beyond": 0.11}, "hirshfeld_spins": {"As77": 0.33, "Ga86": 0.19, "H193": 0.05}, "hyperfine_couplings_MHz": [{"atom": "Ga86", "isotope": "Ga-69", "isotropic": 1071.2, "principal_values": [1006.0, 1006.1, 1201.4]}, {"atom": "As77", "isotope": "As-75", "isotropic": 324.1, "principal_values": [198.5, 199.2, 574.6]}, {"atom": "As74", "isotope": "As-75", "isotropic": 72.0, "principal_values": [64.4, 67.3, 84.2]}, {"atom": "As94", "isotope": "As-75", "isotropic": 38.4, "principal_values": [29.6, 31.8, 53.8]}], "localised_orbitals": [{"eV": 0.92, "spin": "up", "filling": 1.0, "share_on_the_near_atoms": 0.7, "largest_shares": {"As77": 0.27, "H193": 0.15, "Ga86": 0.12}}], "included_correction_for_periodic_images_eV": 0.0, "near_atoms_angstrom": {"H193": [0.0, 0.0, 0.0], "Ga86": [-0.96, 0.94, 1.0], "As77": [0.98, -0.99, -0.98], "Ga83": [2.16, -2.18, 0.75], "Ga68": [2.18, 0.74, -2.17], "Ga69": [-0.76, -2.2, -2.17], "As74": [-2.23, 2.2, -0.64], "As94": [0.66, 2.26, 2.26], "As89": [-2.26, -0.69, 2.26], "As76": [3.49, 2.15, -0.65], "As91": [3.46, -0.68, 2.18], "As62": [0.66, 2.15, -3.49], "As93": [0.66, -3.47, 2.18], "As57": [-2.17, -0.68, -3.49], "As73": [-2.17, -3.52, -0.65], "Ga70": [-0.75, 3.57, -2.06], "Ga84": [2.06, 3.58, 0.75]}}, "change of HSE06's formation energy in a cell of twice the area, eV": 0.07, "higher_forms_without_the_electronic_search": {"HSE06": [{"eV_higher": 0.12, "net_spin_moment_mu_B": 1, "new_bonds_angstrom": {"As89–H193": 1.63}}], "r²SCAN": [{"eV_higher": 0.09, "net_spin_moment_mu_B": 1, "new_bonds_angstrom": {"Ga86–H193": 1.66, "As89–H193": 1.74}, "broken_bonds_angstrom": {"Ga86–As89": 3.4}}, {"eV_higher": 0.15, "net_spin_moment_mu_B": 1, "new_bonds_angstrom": {"As89–H193": 1.62}}, {"eV_higher": 0.19, "net_spin_moment_mu_B": 1, "new_bonds_angstrom": {"As73–H193": 1.62}}, {"eV_higher": 0.22, "net_spin_moment_mu_B": 1, "new_bonds_angstrom": {"Ga86–H193": 1.8}}, {"eV_higher": 0.27, "net_spin_moment_mu_B": 1, "new_bonds_angstrom": {"As77–H193": 1.51}, "broken_bonds_angstrom": {"As77–Ga86": 3.79}}]}}, {"charge": "−1", "formation_energy_eV": {"HSE06": 2.43, "HISS": 2.7, "r²SCAN": 2.18}, "in_HSE06": {"net_spin_moment_mu_B": 0, "atoms": [{"atom": "H193", "bonds_angstrom": {"Ga86": 1.656}, "iao_charge": -0.19}, {"atom": "As74", "bonds_angstrom": {"Ga82": 2.429, "Ga66": 2.433, "Ga70": 2.434}, "bond_angles_degrees": [103.4, 103.6, 103.8], "iao_charge": -0.16, "iao_charge_in_the_clean_stack": -0.08}, {"atom": "Ga86", "bonds_angstrom": {"H193": 1.656, "As89": 2.434, "As94": 2.437, "As77": 2.439}, "bond_angles_degrees": [87.3, 88.9, 89.0, 119.5, 119.7, 120.5], "iao_charge": 0.07, "iao_charge_in_the_clean_stack": 0.09}], "new_bonds_angstrom": {"Ga86–H193": 1.66}, "broken_bonds_angstrom": {"As74–Ga86": 2.97}, "largest_move_of_a_host_atom_angstrom": {"within 5 Å": 0.72, "beyond": 0.11}, "included_correction_for_periodic_images_eV": 0.03, "near_atoms_angstrom": {"As77": [0.7, -0.71, -0.76], "Ga86": [-0.34, 0.32, 1.19], "H193": [0.64, -0.65, 2.12], "As74": [-2.04, 2.02, -0.53], "Ga83": [2.07, -2.09, 0.73], "Ga68": [2.09, 0.75, -2.12], "Ga69": [-0.77, -2.11, -2.11], "As94": [0.7, 2.27, 2.22], "As89": [-2.28, -0.73, 2.22], "Ga70": [-0.83, 3.52, -2.02], "Ga66": [-3.54, 0.81, -2.03], "As76": [3.5, 2.14, -0.66], "As91": [3.49, -0.69, 2.17], "As93": [0.67, -3.49, 2.17], "As62": [0.65, 2.17, -3.5], "As57": [-2.19, -0.66, -3.5], "As73": [-2.17, -3.52, -0.66], "Ga84": [2.08, 3.6, 0.72], "Ga82": [-3.53, 3.52, 0.67]}}, "change of HSE06's formation energy in a cell of twice the area, eV": 0.0, "higher_forms_without_the_electronic_search": {"HSE06": [{"eV_higher": 0.05, "net_spin_moment_mu_B": 0, "new_bonds_angstrom": {"Ga101–H193": 1.66}, "broken_bonds_angstrom": {"Ga101–P105": 3.02}}], "r²SCAN": [{"eV_higher": 0.04, "net_spin_moment_mu_B": 0, "new_bonds_angstrom": {"Ga101–H193": 1.64}, "broken_bonds_angstrom": {"Ga101–P105": 3.03}}, {"eV_higher": 0.08, "net_spin_moment_mu_B": 0, "new_bonds_angstrom": {"Ga83–H193": 1.66}, "broken_bonds_angstrom": {"As75–Ga83": 2.95}}, {"eV_higher": 0.79, "net_spin_moment_mu_B": 0, "new_bonds_angstrom": {"As73–H193": 1.65}}, {"eV_higher": 0.83, "net_spin_moment_mu_B": 0, "new_bonds_angstrom": {"As93–H193": 1.72}}, {"eV_higher": 0.9, "net_spin_moment_mu_B": 0, "new_bonds_angstrom": {"Ga86–H193": 1.54}, "broken_bonds_angstrom": {"Ga86–As89": 3.82}}, {"eV_higher": 1.0, "net_spin_moment_mu_B": 0, "new_bonds_angstrom": {"Ga86–H193": 1.54}, "broken_bonds_angstrom": {"As77–Ga86": 3.77}}]}}], "agreement_of_the_functionals": {"formation_energies_of_one_sign": "3 of 3"}, "run_times": ["r²SCAN relaxation in our DFT code (192 atoms): 93 s on 16 vCPUs (AMD EPYC).", "search of the defect's forms with the learned potential PET-MAD, 2 runs (193 atoms): 148 to 237 s each on 16 vCPUs (AMD EPYC, Intel Xeon).", "r²SCAN single point with a search for lower states in our DFT code (192 atoms): 129 s on 32 vCPUs (AMD EPYC).", "r²SCAN rough single points on the proposed forms in our DFT code, 8 runs (193 atoms): 217 to 432 s each on 16 vCPUs (AMD EPYC 9755, Intel Xeon 6975P-C).", "r²SCAN relaxation in our DFT code, 32 runs (193 atoms): 11 to 22 s each on one H100.", "relaxations with a learned potential, and not DFT, 6 runs (193 atoms): 5 to 11 s each on one shared H100.", "r²SCAN single point with a search for lower states in our DFT code, 3 runs (193 atoms): 14 to 19 s each on one H100.", "HSE06 relaxation in our DFT code (192 atoms): 200 s on 32 vCPUs (AMD EPYC).", "HSE06 single point with a search for lower states in our DFT code (192 atoms): 57 s on one H200.", "HSE06 relaxation in our DFT code, 9 runs (193 to 385 atoms): 18 to 104 s each on one H100.", "HSE06 single point with a search for lower states in our DFT code, 5 runs (193 atoms): 50 to 70 s each on one H100.", "HISS single point with a search for lower states in our DFT code, 3 runs (193 atoms): 69 to 87 s each on one H100.", "HISS single point with a search for lower states in our DFT code (192 atoms): 77 s on one H200.", "TASK single point with a search for lower states in our DFT code, 3 runs (193 atoms): 15 to 20 s each on one H100.", "TASK single point with a search for lower states in our DFT code (192 atoms): 100 s on 32 vCPUs (AMD EPYC)."]}